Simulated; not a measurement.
{"formula": "Sc3Ag2In4", "space_group": "C2/m", "property": "electric field gradients and quadrupole couplings", "method": {"name": "r²SCAN", "program": "dft", "known_error": "In our tests on 74 crystals, none a known magnet or with a U, 83 quadrupole couplings lay typically 10% from the measured ones, but small ones can be far off, and in four salts with nearly degenerate d orbitals Fe's Mössbauer splittings were mostly 1.6 to 3 times too large."}, "notes": ["The gradients are for atoms at rest. Vzz is the tensor's principal value of largest size. A coupling is the size of eQVzz/h, for the isotope's tabulated quadrupole moment Q (Stone, IAEA, INDC(NDS)-0833, 2021). A site's number counts its element's sites in the structure's order.", "Spin–orbit coupling is left out, which can move the gradients at and beside In. In our tests it moved some heavy elements' by next to nothing, and Bi's in Bi₂Se₃ by over half.", "The gradients are those of the magnetic state, whose order, uneven filling of the orbitals or slight distortion can give a site a gradient or an asymmetry that the structure's symmetry forbids. Where it makes a site's atoms differ, the largest is given. An NQR line leaves out the hyperfine field of that order, which would split it."], "caution": "Some of these results are doubtful; see the notes after them.", "structure": {"cell": {"a": 10.519, "b": 4.781, "c": 8.879, "beta": 120.16}, "sites": [["Sc", "2a", 0, 0, 0], ["Sc", "4i", 0.3351, 0, 0.3364], ["Ag", "4i", 0.3898, 0, 0.7189], ["In", "4i", 0.0568, 0, 0.3845], ["In", "4i", 0.2775, 0, 0.9348]], "relaxed_in": "r²SCAN", "starting_structure": "a calculated one from the Alexandria database"}, "values": {"sites": {"Sc1": {"Vzz_1e21_V_per_m2": -3.04, "asymmetry": 0.11, "isotope": "45Sc", "quadrupole_coupling_size_MHz": 16.2, "highest_NQR_line_MHz": 3.47}, "Sc2": {"Vzz_1e21_V_per_m2": -3.1, "asymmetry": 0.08, "isotope": "45Sc", "quadrupole_coupling_size_MHz": 16.5, "highest_NQR_line_MHz": 3.53}, "Ag": {"Vzz_1e21_V_per_m2": 7.27, "asymmetry": 0.14}, "In1": {"Vzz_1e21_V_per_m2": 12.4, "asymmetry": 0.63, "Vzz_axis": "at 89° to its shortest bond (to Ag)", "isotope": "115In", "quadrupole_coupling_size_MHz": 231, "highest_NQR_line_MHz": 37.3}, "In2": {"Vzz_1e21_V_per_m2": 8.65, "asymmetry": 0.77, "Vzz_axis": "at 88° to its shortest bond (to Ag)", "isotope": "115In", "quadrupole_coupling_size_MHz": 162, "highest_NQR_line_MHz": 25.6}}}, "ground_state": {"method": "r²SCAN", "program": "dft", "energy_above_hull_meV_per_atom": 30, "magnetic_order": "ferromagnetic", "kind_of_order_is_decided_in_this_method": false}, "notes_on_the_results": {"notes": ["By Löwdin's projections, In1's p orbital along the axis of Vzz holds 0.78 electrons, and the two across it 0.95 each on average; In2's p orbital along the axis of Vzz holds 0.80 electrons, and the two across it 0.88 each on average. These counts move charge from anions to cations, so they compare only between sites with like neighbours, and to about 0.03 electron. In our tests an imbalance of under 0.2 electron followed the gradient poorly.", "At Sc1, Sc2 and Ag, a coarser mesh of k-points may change the gradient by up to a quarter, or by 0.04 × 10²¹ V/m² where it is small.", "The remaining notes are on the crystal's structure and ground state.", "The magnetic order is undecided, since the lowest states are too close to rank with confidence. DFT often gives a metal weak moments that the real one lacks, so this one's may not be real."]}, "run_times": {"this_property": ["r²SCAN single point with electric field gradients, 2 runs (9 atoms, spin-polarised): 72 s (1,029 k-points) and 2.6 min (2,304 k-points) on 16 vCPUs (AMD EPYC).", "r²SCAN single point (9 atoms, 480 k-points, spin-polarised): 56 s on 16 vCPUs (AMD EPYC).", "Together these used 76 vCPU-minutes."]}}